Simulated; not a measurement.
{"property": "formation energy and charge levels of a defect in a 2D semiconductor or insulator", "host": "monolayer PdS₂ (pentagonal)", "formula": "PdS2", "defect": "Te on a site of S", "symbol": "Te_S", "series": ["Atoms on a site of S, in monolayer PdS₂, with what is put in changing", "Monolayers with Te on the site of an anion, with the host changing"], "method": "Plane-wave PAW DFT in our DFT code, on a free-standing monolayer that repeats only in its plane, with no symmetry and no vibrations. r²SCAN+rVV10 made 67 rough relaxations in a cell of 48 sites at one k-point, from different sites, remade bonds, random moves and net spins, and from the lowest neutral shapes among 120 relaxations in a learned potential. The search had no starts from the learned potential PET-MAD. In 3,051 other cases its starts gave a neutral form over 0.1 eV (4% of a typical gap) below the other first starts' in 1.0%, and such a form of another defect in 2.4%. That test covered only neutral states. r²SCAN+rVV10 relaxed the lowest few at each charge in the main cell of 72 sites at Γ, and HSE06, which has no dispersion here, relaxed the lowest few of those, and each charge's shape at the next. r²SCAN+rVV10 also tried HSE06's lowest. rev-vdW-DF2 relaxed only r²SCAN+rVV10's lowest, or failing that HSE06's. Each of these three functionals has its own lattice, which is held. Forces were brought under 0.025 eV/Å. The charges from −2 to +2 were tried. The screened hybrid is a single point on HSE06's structure. It is r²SCAN with a share of exact exchange that follows the sheet's calculated screening, from 7% at short range to 100% at long range. Spin–orbit coupling is only in the values that name it, which are single points with any moment along the normal. Each listed charge's lowest state in the main cell was tested by our DFT code's search for lower electronic states. A charged cell is corrected to a lone defect by our own form of the dielectric-slab correction (after Komsa and others, Phys. Rev. X 4, 031044), with r²SCAN+rVV10's static polarisabilities and the far atoms' potentials.", "lab_check_and_known_error": "This kind missed its lab check for levels, sites and ionisation energies, and passed it for the type of doping. The levels were measured by tunnelling in Mo and W dichalcogenides on substrates, while these sheets are free, and are themselves uncertain by 0.1 to 0.35 eV. With spin–orbit shifts added, HSE06's one-electron levels missed 21 measured depths by 0.30 eV on average (14% of the gap, against a mark of 10%), mostly by being shallower, and ordered 87% of clearly different pairs rightly. Its charge transition levels missed 12 by 0.29 eV (15%), the screened hybrid's by 0.27 (14%), and both ordered only 55% rightly. HSE06 had the measured type of doping in 24 of 26 cases, and the site, shape or spin in 10 of 14, some of them measured on thicker crystals, and two hosts' ionisation energies missed by 3% on average. Before doubtful measurements were set aside those were 25 of 29, 10 of 15 and, for three hosts, 6%. No formation energy was checked against a measurement. In r²SCAN+rVV10, and mostly in Mo and W dichalcogenides, a cell about twice as large moved formation energies and levels by 0.02 eV on average (under 1% of the mean energy or gap), though a shallow carrier's can move by 0.2. In that functional VASP repeated 49 formation energies to 0.02 eV on average (0.7% of their mean size), and 99 levels to under 0.01 eV (0.3% of the gap). In 59 cases from across this kind, a search with three times the starts found an HSE06 state that was over 0.1 eV lower (4% of a typical gap) at 10 of 195 charges, by up to 0.85 eV, though at none in a Mo or W dichalcogenide.", "definitions": "A defect counts as named while its guests stay near their sites and no other atom leaves its own by most of a bond. Other defects of the same atoms, such as swaps, weren't searched in full. Charge transition levels are thermodynamic, between the lowest shapes and spins found at each charge, and include the weakly screened energy of charging a sheet in vacuum. Of the band gaps, only the screened hybrid's and G₀W₀'s have that energy too, so a level just beyond another method's edge (a negative depth) can be inside a free sheet's gap. The screened hybrid's depths can be a few tenths of an eV too large, as its gap is mostly wider than G₀W₀'s and lacks spin–orbit coupling. A substrate or a dielectric would narrow the gap, and make donors and acceptors shallower. A carrier spreads over the cell if its mean weight on the outer half of the atoms is over 60% of that on all. A charge that is only such a carrier isn't counted, and a method that doesn't hold a charge has no value for its levels. A defect that is positive at mid-gap acts as a donor, and one that is negative as an acceptor, while a neutral one may still be a deep trap. There two charges are given where a level lies within 0.1 eV, and a neutral defect's spread carrier counts as given up. The screening length is 2π times the in-plane polarisability. One-electron levels are Kohn–Sham eigenvalues above that method's valence band, aligned by the far atoms with no charge correction. They're among the ten bands on either side of the last filled one, less those that spread over the cell. Without spin or spin–orbit coupling each holds two electrons. HSE06's solid reservoirs have r²SCAN+rVV10's cells, which are scaled to its own minimum unless they hold layers, chains or molecules. In a limit that is rich in one of the host's elements, the monolayer sets the other's, and no further compound is considered. A method in which the monolayer is unstable against its elements has no such limits. Heights count from the bent sheet, and nearest atoms are in Å from the defect's middle, with z along the normal. Moments are Hirshfeld's. A small v is a vacancy.", "notes": ["HSE06 suits metals poorly, so its formation energies that rest on metallic Pd are less sure, though the levels don't rest on that. In HSE06, r²SCAN+rVV10 and rev-vdW-DF2 that metal has a cohesion of about 3.0, 4.4 and 4.0 eV an atom.", "At the charge +2, r²SCAN+rVV10 didn't hold a further hole at the defect.", "At the charge +1, r²SCAN+rVV10 didn't hold a further hole at the defect.", "At the charge -1, r²SCAN+rVV10 didn't hold a further electron at the defect.", "In r²SCAN+rVV10 the level to the charge -2 lies well inside the conduction band, and isn't listed."], "host_values": {"lattice_constants_Å": {"HSE06": [5.427, 5.524], "r²SCAN+rVV10": [5.407, 5.526], "rev-vdW-DF2": [5.435, 5.551]}, "bonds_in_HSE06_Å": {"S–S": [2.08], "Pd–S": [2.31, 2.32]}, "band_gap_eV": {"HSE06": 2.19, "screened hybrid": 2.76, "r²SCAN+rVV10": 1.44, "rev-vdW-DF2": 1.3, "r²SCAN+rVV10 with spin–orbit coupling": 1.41, "G₀W₀ from r²SCAN, on HSE06's structure": 2.49}, "valence_band_from_the_vacuum_eV": {"HSE06": -6.2, "screened hybrid": -6.53, "r²SCAN+rVV10": -5.75, "rev-vdW-DF2": -5.78, "r²SCAN+rVV10 with spin–orbit coupling": -5.75}, "static_screening_length_in_r²SCAN+rVV10_Å": 24.8, "formation_energy_eV_per_formula_unit": {"HSE06": -1.29, "r²SCAN+rVV10": -0.65, "rev-vdW-DF2": -0.58}}, "formation_energy_when_neutral_eV": {"from solid Te (P3_121) and α-S": {"HSE06": 0.23, "r²SCAN+rVV10": 0.32, "rev-vdW-DF2": 0.32}, "on the two limits": "They are lower bounds, since a guest's own compounds with the host's elements may form first, which can raise them by several eV.", "S-rich, with Te from solid Te (P3_121)": {"HSE06": 0.23, "r²SCAN+rVV10": 0.32, "rev-vdW-DF2": 0.32}, "Pd-rich, with Te from solid Te (P3_121)": {"HSE06": -0.41, "r²SCAN+rVV10": 0.0, "rev-vdW-DF2": 0.03}}, "charge_with_the_Fermi_level_at_mid_gap": {"HSE06": "0", "screened hybrid": "0", "r²SCAN+rVV10": "0", "rev-vdW-DF2": "0"}, "charges_stable_within_the_gap": {"HSE06": [0], "screened hybrid": [0]}, "charge_transition_levels": [], "agreement_of_the_methods": "HSE06, r²SCAN+rVV10 and rev-vdW-DF2 agree on the sign of the formation energy from the elements, and span 0.09 eV, or 28% of the largest. HSE06, screened hybrid, r²SCAN+rVV10 and rev-vdW-DF2 agree on its charge at mid-gap.", "states": [{"charge": 0, "method": "HSE06", "net_spin_μB": 0, "structure": "One Te lies 0.48 Å outwards and 0.09 Å sideways from a site of S, with 1 S at 2.40 Å and 2 Pd at 2.54 and 2.56 Å. The sheet bends by 0.2 Å across the cell.", "Bader_charges_e": ["Te +0.48"], "one_electron_levels_in_the_gap_eV": {"HSE06": [], "r²SCAN+rVV10 with spin–orbit coupling": []}, "nearest_atoms": ["Te 0.00 0.00 1.26", "S -1.08 1.21 -0.51", "Pd 2.29 0.61 0.29", "Pd -0.51 -2.29 0.26", "S 2.76 -1.57 -0.32", "S 1.66 -2.87 0.90", "S 1.67 2.79 0.74", "S -2.60 -1.59 -0.48", "Pd -3.23 0.58 0.07", "Pd -0.50 3.37 0.06"]}], "lowest_neutral_shapes_of_the_search": [{"method": "r²SCAN+rVV10, roughly, in the small cell", "above_the_lowest_eV": 0.0, "net_spin_μB": 0, "structure": "One Te lies 0.49 Å outwards and 0.10 Å sideways from a site of S, with 1 S at 2.42 Å and 2 Pd at 2.55 and 2.57 Å. The sheet bends by 0.2 Å across the cell."}, {"method": "r²SCAN+rVV10, roughly, in the small cell", "above_the_lowest_eV": 2.03, "net_spin_μB": 0, "structure": "One Te lies 0.98 Å outwards and 1.11 Å sideways from a site of S, with 2 Pd at 2.49 and 2.62 Å and 1 S at 2.52 Å. From it, that site's other neighbours are 1 S at 3.45 Å. Of the host's atoms, these have drawn together: Pd–Pd from 3.87 to 3.12 Å and Pd–S from 3.48 to 2.43 Å. Of the host's atoms, these have drawn apart: Pd–S from 2.33 to 3.80 Å. The sheet bends by 0.2 Å across the cell."}], "run_times": ["r²SCAN+rVV10 single point in our DFT code (48 atoms): 17 s on 4 vCPUs (AMD EPYC).", "r²SCAN+rVV10 rough relaxations of the search, up to eight in turn, in our DFT code, 16 runs (48 atoms): 69 to 1,127 s each on 4 vCPUs (AMD EPYC, AMD EPYC 9755).", "relaxations with a learned potential, and not DFT (48 atoms): 7 s on one shared H100.", "r²SCAN+rVV10 single point in our DFT code, 3 runs (72 atoms): 18 to 37 s each on 16 vCPUs (AMD EPYC, AMD EPYC 9755).", "r²SCAN+rVV10 relaxation in our DFT code, 7 runs (72 atoms): 72 to 249 s each on 16 vCPUs (AMD EPYC 9755).", "HSE06 single point in our DFT code (72 atoms): 10 s on one H200.", "HSE06 relaxation in our DFT code (72 atoms): 11 s on one H100.", "HSE06 search for a lower electronic state in our DFT code (72 atoms): 28 s on one H100.", "r²SCAN+rVV10 search for a lower electronic state in our DFT code (72 atoms): 150 s on 16 vCPUs (Intel Xeon 6975P-C).", "screened hybrid single point in our DFT code (72 atoms): 20 s on one H100.", "screened hybrid single point with a search for a lower electronic state in our DFT code (72 atoms): 29 s on one H100.", "rev-vdW-DF2 single point in our DFT code (72 atoms): 16 s on 16 vCPUs (AMD EPYC).", "rev-vdW-DF2 relaxation with a search for a lower electronic state in our DFT code (72 atoms): 51 s on 16 vCPUs (Intel Xeon 6975P-C).", "r²SCAN+rVV10 spin–orbit single point in our DFT code (72 atoms): 13 s on one H100.", "r²SCAN+rVV10 spin–orbit single point with a search for a lower electronic state in our DFT code (72 atoms): 13 s on one H100."]}